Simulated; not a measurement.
{"property": "core-level binding energies and their shifts (XPS)", "surface": "chlorinated monoclinic HfO₂(-111), with 2.3 terminal Cl and 6.9 bridging Cl per nm²", "species": "MeOH (methanol), adsorbed whole. Its O is bonded to 1 Hf of the surface. It donates 1 hydrogen bond.", "structure_from": "r²SCAN+rVV10 in our DFT code relaxed it, after a search with a learned potential. It's the lowest structure found in which the adsorbate stays whole, and its reactions, which may lead lower, weren't searched for. In that functional it lies at -0.53 eV from the clean slab and the free adsorbate.", "series": ["Core levels after adsorption of water and the alcohols, ROH, on chlorinated monoclinic HfO₂(-111), with 2.3 terminal Cl and 6.9 bridging Cl per nm², changing the group R", "Core levels after adsorption of MeOH on monoclinic HfO₂(-111), changing how the surface is ended"], "slab": "The slab was cut from the bulk crystal, with 3 trilayers, of which the lowest is held. Some of the top layer's O were each exchanged for two Cl, at places that were sought with the learned potential PET-MAD and ranked in r²SCAN+rVV10. Its back has the same ending, which is held too. Here its cell has 24 Cl, 36 Hf, 61 O, C and 4 H in all, on 1.31 nm², which makes 0.76 of the added species per nm². Its Cl are crowded, as close as about 3 Å, so taking one off also releases strain.", "definition": "A binding energy is the energy that takes one electron out of that atom's core shell, with the other electrons relaxed and the nuclei held, as in the main line of an X-ray photoelectron spectrum (XPS). It counts from the clean face's vacuum level, with the substrate's own lines held where they are on the clean face, as spectra are aligned in practice. A measured spectrum counts from the sample's Fermi level, and so lies several eV lower, so it's the distances between the lines here, the substrate's included, that compare with one. A shift is this line less the other, so that a positive one is a higher binding energy. Its initial-state part is the change in the depth of the shell's Kohn–Sham level without a hole, and its final-state part is the rest, which is negative where the hole is better screened. Satellites, multiplets and vibrations are left out.", "method": "Plane-wave PAW DFT in VASP 6.6.1, in r²SCAN, HSE06 and PBEsol, all on that one structure, with a cutoff of 450 eV, real-space projectors, Gaussian smearing of 0.05 eV, the Γ point, and the Coulomb kernel cut off across the vacuum. The PAW files are Cl_GW, Hf_sv_GW, O, C and H. Each energy is the difference of two self-consistent total energies, with and without the hole (ΔSCF). The hole is spherical and has no spin, and the rest of the core is frozen. The runs have no spin. The electron leaves the slab. Our own classical correction turns the thin slab, with a hole in every cell, into a thick solid with one hole. It treats the hole as a charge in a layered dielectric (after Komsa and Pasquarello, Phys. Rev. Lett. 110, 095505, 2013), whose permittivity is the slab's own answer to a field in r²SCAN. With a hole the bands' fillings are held, with few or no empty bands, so VASP's warnings of too few bands and of their order are expected. The energy is minimised until a step gains under 3 meV, or for at most 16 steps (twice, if those still gain over 30), in PBEsol from the ground state's orbitals, and then in each other functional from the last one's. That aims at the state which grows out of the ground state, though where the hole pulls an empty level down, electrons can drift into it. Charges are Bader's, from critic2, and count the hole's own. They're only a rough guide to a shift, since a hole makes its atom's basin swell, and the border between two atoms of one element moves easily. So a species' gain of Bader electrons overstates what the hole draws from the slab, most of all where its atom is bonded to the surface. A bond here is a distance within about 0.4 Å of the sum of two covalent radii.", "scale": "The calculation gives only differences, so each functional is made to match one measured line of each element, which no shift depends on: O 1s at 539.9 eV in H2O gas (as given by Ozaki et al., 2016); C 1s at 290.84 eV in CH4 gas (as given by Wang and Chong, 2025); Hf 4f7/2 at 14.2 eV from the Fermi level in hafnium (as given by the X-Ray Data Booklet), with HSE06 made to match r²SCAN on HfCl4 gas instead. ", "known_errors": "Our lab check was on OH, water and small molecules on oxides, half of them on TiO₂. r²SCAN missed 14 measured shifts between two lines of one element in one sample by 0.30 eV on average, or 11% of their mean size (HSE06 by 0.31 eV and PBEsol by 0.29 eV), and by 1.1 at most, and had the right sign in 14 of the 14 of 0.2 eV or more. It missed 4 distances between lines of unlike elements by 0.34 eV on average, or 0.16% (HSE06 by 0.26 eV and PBEsol by 0.53 eV), and by 0.5 at most. That met our own marks. It had no case like this one, with such a species on this sort of substrate, so these values' errors may be larger. A transition metal's own line in a compound is less sure: r²SCAN missed 6 measured shifts of Ti, Cr, Fe and Co between gases by 0.45 eV on average, or 18% (HSE06 by 0.30 eV). The scale of Hf is set in a metallic crystal, and carries over to other materials less well. On such scales r²SCAN's binding energies of gases were off from measurements by -0.1 to +0.1 eV for Sn, -1.2 to -0.3 eV for Ti, -1.1 to -0.3 eV for Cr, +0.3 to +0.4 eV for Fe and +0.2 to +0.9 eV for Co (at most 0.3%), and no other element was tested. A distance between such a line and another element's has that error too, and shifts between like compounds should be surer. On the molecules by which we chose the PAW files, r²SCAN's shifts differed on average from those of all-electron PySCF, whose whole core relaxes, by 0.03 eV for O (2%; 8 molecules; 0.05 eV in the final-state part alone), 0.05 eV for C (1%; 10 molecules; 0.03 eV in the final-state part alone) and 0.04 eV for Hf (2%; 3 molecules; 0.25 eV in the final-state part alone). In tests on a few insulators and semiconductors, a line moved by 0.03 eV on average and 0.16 at most with the holes twice as far apart, at the same coverage (21 holes, in PBEsol); by 0.03 eV on average and 0.10 at most with a thicker slab (9 holes, in PBEsol); by 0.01 eV on average and 0.08 at most with a finer k-mesh (15 holes, in PBEsol); by 0.03 eV on average and 0.13 at most with a cutoff of 600 eV and exact projectors (9 holes, in r²SCAN). Between our thin slabs of one compound, the distance of the substrate's own lines from each other varies by up to about 0.4 eV (0.7 in SrTiO₃). No shift of a surface species from a free molecule was checked against measurements, and such a one also has the error of the face's vacuum level. The lines are for this coverage, and include the field of the species in the other cells. In three PBEsol tests outside metals, a quarter of the coverage moved a line by 0.14 to 0.37 eV, or 14 to 27% of the species' change to the vacuum level. A line also depends on its structure: bonds 0.02 Å shorter moved one molecule's Hf 4f by 0.22 eV.", "substrate": {"about": "Its own lines are of a hole on one atom near the clean slab's middle, which is only 6 Å under its outermost atoms, moved by their initial-state shifts to the mean of that element's atoms there.", "binding_energy_eV": {"Hf 4f7/2": {"r²SCAN": 23.14, "HSE06": 23.13, "PBEsol": 22.65}, "O 1s": {"r²SCAN": 537.05, "HSE06": 537.04, "PBEsol": 537.06}}, "standard_deviation_of_those_atoms'_levels_in_r²SCAN_eV": {"Hf": 0.06, "O": 0.36}, "electronic_permittivity_in_the_slab's_middle_in_r²SCAN": 4.6, "change_of_the_vacuum_level_from_the_clean_face's_in_r²SCAN_eV": -0.52}, "lines": [{"line": "O 1s", "atom": "O1", "which_is": "O in MeOH, bonded to H and C, and to Hf of the surface", "atoms_like_it_with_itself": 1, "bond_lengths_ang": {"H": [0.98], "C": [1.44], "surface Hf": [2.46]}, "hydrogen_bonds": ["donated to Cl, 2.21 Å from the H"], "height_over_the_clean_face's_outermost_heavy_atom_ang": 0.4, "binding_energy_eV": {"r²SCAN": 538.93, "HSE06": 538.95, "PBEsol": 538.92}, "shifts": [{"from": "the substrate's own line", "eV": {"r²SCAN": 1.88, "HSE06": 1.91, "PBEsol": 1.86}, "initial-state_part_in_r²SCAN_eV": 0.5, "final-state_part_in_r²SCAN_eV": 1.38}, {"from": "free MeOH's O bonded to H and C", "eV": {"r²SCAN": -0.17, "HSE06": -0.15, "PBEsol": -0.26}, "initial-state_part_in_r²SCAN_eV": 2.07, "final-state_part_in_r²SCAN_eV": -2.24}], "in_r²SCAN": {"bader_charge_without_and_with_the_hole_e": [-1.25, -0.79], "species'_gain_of_bader_electrons_with_the_hole": 0.2, "correction_for_the_hole's_images_already_included_eV": 2.78}}, {"line": "C 1s", "atom": "C2", "which_is": "C in MeOH, bonded to 3 H and O", "atoms_like_it_with_itself": 1, "bond_lengths_ang": {"H": [1.09, 1.09, 1.09], "O": [1.44]}, "height_over_the_clean_face's_outermost_heavy_atom_ang": 1.7, "binding_energy_eV": {"r²SCAN": 292.33, "HSE06": 292.37, "PBEsol": 292.2}, "shifts": [{"from": "free MeOH's C bonded to 3 H and O", "eV": {"r²SCAN": -0.18, "HSE06": -0.15, "PBEsol": -0.28}, "initial-state_part_in_r²SCAN_eV": 1.33, "final-state_part_in_r²SCAN_eV": -1.51}], "in_r²SCAN": {"bader_charge_without_and_with_the_hole_e": [0.46, -0.6], "species'_gain_of_bader_electrons_with_the_hole": 0.14, "correction_for_the_hole's_images_already_included_eV": 2.97}}, {"line": "Hf 4f7/2", "atom": "Hf3", "which_is": "surface Hf bonded to 4 O and 3 Cl, and to O of the species", "atoms_like_it_with_itself": 1, "bond_lengths_ang": {"O": [2.02, 2.02, 2.1, 2.3], "Cl": [2.57, 2.62, 2.68], "species O": [2.46]}, "height_over_the_clean_face's_outermost_heavy_atom_ang": -1.9, "binding_energy_eV": {"r²SCAN": 23.49, "HSE06": 23.51, "PBEsol": 22.97}, "shifts": [{"from": "the substrate's own line", "eV": {"r²SCAN": 0.35, "HSE06": 0.38, "PBEsol": 0.32}, "initial-state_part_in_r²SCAN_eV": 0.38, "final-state_part_in_r²SCAN_eV": -0.03}], "in_r²SCAN": {"bader_charge_without_and_with_the_hole_e": [2.59, 2.68], "correction_for_the_hole's_images_already_included_eV": 2.49}}], "agreement_of_the_functionals": {"shifts_whose_sign_they_agree_on": 4, "shifts_whose_sign_they_disagree_on": 0, "their_mean_span": "0.09 eV, or 14% of the shifts' mean size"}, "clean_face's_top_atoms'_binding_energies_in_r²SCAN_eV": ["Hf bonded to 4 O and 3 Cl, 2.1 Å deep: 23.29", "O bonded to 3 Hf, 2.8 Å deep: 536.71", "Hf bonded to 5 O and 2 Cl, 2.3 Å deep: 22.78", "Hf bonded to 6 O and Cl, 2.9 Å deep: 23.36", "O bonded to 4 Hf, 3.1 Å deep: 537.03"], "structure": {"about": "In Å, with z along the outward normal. The atoms with lines are numbered, and the rest of the species and the slab's nearest atoms follow.", "cell_ang": [[11.87, 0.0, 0.0], [-4.945, 11.033, 0.0], [0.0, 0.0, 24.0]], "atoms": ["O1 0.00 0.00 0.00", "C2 -0.27 -0.69 1.23", "Hf3 -0.09 -0.73 -2.34", "H -1.27 -0.46 1.59", "H -0.20 -1.75 1.04", "H 0.47 -0.39 1.98", "H -0.24 0.95 0.08", "O -0.89 -2.53 -2.79", "O -0.85 1.13 -2.52", "O 1.11 -1.28 -3.98", "Cl -0.39 3.10 -0.37", "O -1.72 -0.58 -3.95", "Cl 1.75 -2.02 -1.08", "Cl 1.81 1.00 -1.58", "Cl -2.33 -0.95 -1.01", "Cl -1.09 -4.18 -0.37", "Hf -2.87 -2.13 -3.19", "Hf -2.76 1.17 -3.30", "Hf 0.21 2.86 -2.78", "Hf 2.81 -2.47 -3.32"]}, "run_times": ["the ground state of a slab in VASP, in PBEsol and then r²SCAN and then HSE06, with its answer to a field (126 atoms): 4,786 s on 16 vCPUs (AMD EPYC).", "a core hole of a slab in VASP, in PBEsol and then r²SCAN and then HSE06, 3 runs (126 atoms): 2,227 to 2,669 s each on 16 vCPUs (AMD EPYC, Intel Xeon)."]}